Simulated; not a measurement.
{"formula": "BaWO4", "space_group": "I4_1/a", "property": "band gap", "method": {"name": "HSE06, without phonons or spin–orbit coupling, but for the values that name the coupling", "program": "dft", "known_error": "In our tests on 35 oxides of early transition metals to which it gave over 4 eV, HSE06's gap was always wider than the measured one, mostly an edge of absorption, by 1.0 eV on average."}, "notes": ["The change that spin–orbit coupling makes to the gap is from HSE06 made self-consistent with it.", "Coordinates of k are in the reciprocal axes of the conventional cell."], "structure": {"origin_choice": 2, "cell": {"a": 5.644, "c": 12.683}, "sites": [["Ba", "4a", 0, 0.25, 0.125], ["W", "4b", 0, 0.25, 0.625], ["O", "16f", 0.125, 0.0197, 0.7036]], "relaxed_in": "r²SCAN", "starting_structure": "a calculated one from the Materials Project"}, "values": {"band_gap_eV": 6.34, "gap_type": "indirect", "valence_top_at": "Γ", "conduction_bottom_at": "zone-boundary point k = (0, 0, 1)", "least_direct_gap_eV": 6.38, "least_direct_gap_at": "Γ", "band_gap_with_spin_orbit_eV": 6.29, "least_direct_gap_with_spin_orbit_eV": 6.34}, "ground_state": {"method": "r²SCAN", "program": "dft", "energy_above_hull_meV_per_atom": 0, "band_gap_eV": 5.25, "band_gap_with_spin_orbit_eV": 5.2, "magnetic_order": "none"}, "notes_on_the_results": {"notes": ["The remaining notes are on the crystal's structure and ground state.", "The crystal's relaxation began in space group C2/c with 12 atoms in the primitive cell, and ended within 0.03 Å of the higher symmetry of space group I4_1/a."]}, "run_times": {"this_property": ["HSE06 single point with band energies, 2 runs (12 atoms): 31 s (3×3×3 k-mesh, bands at 1 k-point) and 41 s (32 k-points, bands at 6 k-points) on 16 vCPUs (AMD EPYC).", "HSE06+SOC single point with band energies (12 atoms, 3×3×3 k-mesh, bands at 1 k-point): 2.4 min on 16 vCPUs (Intel Xeon).", "Together these used 58 vCPU-minutes."]}}